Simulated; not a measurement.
{"formula": "Zr2TiAg2", "space_group": "Cmmm", "property": "orbital make-up of the electronic states", "method": {"name": "r²SCAN, with Löwdin's projections of the states", "program": "our DFT code", "known_error": "In our tests on 61 crystals, our DFT code and VASP agreed within 0.05 eV on a centre and 1 point on a share nine times in ten, but another choice of orbitals often changes a share by 10 to 60% of itself, and typically moves a centre by 0.1 eV, or by 0.3 for an early metal's d and 0.7 for a metal's p."}, "notes": ["Our DFT code projects the states on free atoms' orbitals, made orthogonal by Löwdin's method, and our own script averages over energy, so counts and shares are approximate.", "A shell's centre is the mean energy of the middle 80% of its filled states, over all its element's atoms, and its marks are the means around their 10% and 90% points. Its count includes its share of the bonds, so a formally empty shell has one too.", "Energies are from the Fermi level, and states are counted down to −12 eV, or −17 for Zr 4d and Ti 3d. A shell may have gaps between its marks, so its centre is a mean and needn't be a level. Weight in a distant band can pull a mark far out, and the centre too.", "Densities of states are of both spins, and are converged to about 5%, except beside narrow peaks and in dips. Those at the Fermi level are averaged over about 0.1 eV, so beside a steep edge they take in its tail.", "The rest of the states lies in shells that aren't named, such as most elements' outer s, or in no orbital, as between the atoms. Most metals' empty p shells aren't projected on, so their neighbours' counts and shares take in part of that weight."], "structure": {"cell": {"a": 3.057, "b": 21.749, "c": 3.033}, "sites": [["Zr", "4i", 0, 0.096, 0], ["Ti", "2c", 0.5, 0, 0.5], ["Ag", "4j", 0, 0.304, 0.5]], "relaxed_in": "r²SCAN", "starting_structure": "a calculated one from the Alexandria database"}, "values": {"filled_shells": {"Zr 4d": {"electrons_per_atom": 3.3, "centre_eV": -1.37, "lower_mark_eV": -3.7, "upper_mark_eV": -0.3}, "Ti 3d": {"electrons_per_atom": 2.8, "centre_eV": -1.14, "lower_mark_eV": -2.2, "upper_mark_eV": -0.4}, "Ag 4d": {"electrons_per_atom": 9.8, "centre_eV": -4.87, "lower_mark_eV": -5.8, "upper_mark_eV": -3.8}}, "states_at_the_fermi_level_per_eV_per_atom": 0.56, "mean_states_per_eV_per_atom_in_ranges_from_the_fermi_level": {"−1.5 to 0 eV": 0.99, "−0.3 to 0 eV": 0.76, "0 to 0.3 eV": 0.52, "0 to 1.5 eV": 0.97}, "shares_at_the_fermi_level_percent": {"Zr 4d": 59, "Ti 3d": 17, "Ag 4d": 1, "the rest": 22}, "states_at_the_fermi_level_per_eV_per_atom_of_its_element": {"Zr 4d": 0.84, "Ti 3d": 0.48, "Ag 4d": 0.021}}, "ground_state": {"method": "r²SCAN", "program": "our DFT code", "energy_above_hull_meV_per_atom": 107, "magnetic_order": "none"}, "notes_on_the_results": {"notes": ["Within 1.5 eV of the Fermi level the density of states, per eV and atom and averaged over about 0.1 eV, is highest (1.74) at +1.35 eV. Within 1.5 eV of the Fermi level it is lowest (0.50) at +0.10 eV."]}, "run_times": {"this_property": ["Our DFT code, r²SCAN single point with density of states (5 atoms, 12×12×12 k-mesh, 22×22×22 k-mesh for the density of states): 32 s on 16 vCPUs (AMD EPYC)."]}}